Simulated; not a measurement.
{"formula": "K2CrOF5", "space_group": "Cmcm", "property": "band gap", "method": {"name": "HSE06, without phonons or spin–orbit coupling", "program": "dft", "known_error": "In our tests on 44 magnetic insulators of 3d metals, HSE06 missed the measured gap, mostly an edge of absorption, by 0.7 eV on average, and was usually too wide."}, "notes": ["Excitations within a partly filled d shell can absorb light far below this gap.", "Coordinates of k are in the reciprocal axes of the conventional cell.", "The remaining notes are on the crystal's structure and ground state.", "r²SCAN+U can choose the wrong magnetic order, or give one to a crystal that really has none."], "caution": "The crystal's structure or ground state is in some doubt; see the notes after the results.", "values": {"band_gap_eV": 4.16, "gap_type": "direct", "valence_top_at": "zone-boundary point k = (0, 0, 0.5)", "conduction_bottom_at": "zone-boundary point k = (0, 0, 0.5)", "least_direct_gap_eV": 4.16, "sizes_of_the_largest_moments_within_atomic_spheres_μB": {"Cr": 0.95, "O": 0.28}}, "structure": {"cell": {"a": 8.482, "b": 7.763, "c": 8.202}, "sites": [["K", "8e", 0.217, 0, 0], ["Cr", "4c", 0, 0.2928, 0.25], ["O", "4c", 0, 0.4945, 0.25], ["F", "4c", 0, 0.0427, 0.25], ["F", "8f", 0, 0.2665, 0.0269], ["F", "8g", 0.2161, 0.265, 0.25]], "relaxed_in": "r²SCAN+U (U = 1 eV on Cr)", "starting_structure": "a calculated one from the Materials Project"}, "ground_state": {"method": "r²SCAN+U", "program": "dft", "energy_above_hull_meV_per_atom": 52, "band_gap_eV": 2.18, "magnetic_order": "antiferromagnetic", "kind_of_order_is_decided_in_this_method": false}, "notes_on_the_results": {"notes": ["The remaining notes are on the crystal's structure and ground state.", "The crystal's relaxation began in space group C2/c with 18 atoms in the primitive cell, and ended within 0.03 Å of the higher symmetry of space group Cmcm.", "The magnetic order is undecided, since the lowest states are too close to rank with confidence.", "The gap depends on the order: in r²SCAN+U and on the same k-points, another state, with a net moment of 1.0 μB per formula unit, has a gap that is 0.18 eV narrower."]}, "run_times": {"this_property": ["HSE06 single point (18 atoms, 32 k-points, spin-polarised): 47 s on 16 vCPUs (AMD EPYC)."]}}